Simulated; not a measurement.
{"formula": "Ti2Co2In", "space_group": "P4/mbm", "property": "relaxed structure and formation energy", "method": {"name": "r²SCAN", "program": "dft", "known_error": "On magnetic metals in our tests, it missed measured formation enthalpies by 0.08 eV per atom and volumes by 2% on average. Its competing phases and elements may have used any of our builds. Put on one zero, their energies agreed within 0.13 meV per atom in nine of ten, but about one magnetic run in fifty ended in another state."}, "notes": ["A learned potential took the relaxation's first steps, and DFT finished it. No distortion of lower symmetry was looked for, except any that an order of spins or orbitals brings, so the crystal may be unstable against one.", "The hull is built from a list of measured and predicted phases of these elements, in the same method. Most of those were relaxed by a learned potential and then loosely by DFT, which in a few left the potential's cell as it was.", "In our tests the cohesive energies of 22 transition metals missed by 0.4 eV per atom on average, and a compound carries its elements' errors in proportion.", "The states at the Fermi level are averaged over about 0.1 eV.", "The formation energy is relative to ω-Ti (lower in r²SCAN than its usual form), ferromagnetic fcc Co (lower in r²SCAN than its usual form) and tetragonal In.", "Our list of phases has no other structure of this formula, so none was compared.", "r²SCAN puts the magnetic metals Cr, Fe and Co too low in energy beside many of their compounds, so one that has been made can seem unstable, most of all where that element is among its competing phases. In our tests, the formation energies of CoSb, Co₂P, Zr₂Co, HfCo₂, FeGe, FeSi and Cr₃Si lay about 0.1 to 0.2 eV per atom above measured ones, but those of Pt's alloys with Cr or Fe (CrPt₃, FePt, FePt₃ and Fe₃Pt) lay about as far below.", "r²SCAN can give a metal moments that are too large, or that the real one lacks, and can choose the wrong order."], "structure": {"cell": {"a": 7.014, "c": 2.99}, "sites": [["Ti", "4g", 0.1598, 0.6598, 0], ["Co", "4h", 0.3693, 0.8693, 0.5], ["In", "2b", 0, 0, 0.5]], "relaxed_in": "r²SCAN", "before_relaxation": {"source": "a calculated one from the Open Quantum Materials Database", "space_group": "P4/mbm", "cell": {"a": 7.04, "c": 2.954}, "sites": [["Ti", "4g", 0.1598, 0.6598, 0], ["Co", "4h", 0.3704, 0.8704, 0.5], ["In", "2b", 0, 0, 0.5]]}}, "values": {"formation_energy_eV_per_atom": -0.259, "energy_above_hull_meV_per_atom": 95, "cohesive_energy_eV_per_atom": 4.5, "band_gap_eV": 0.0, "states_at_fermi_level_per_eV_per_atom": 0.89, "unenhanced_sommerfeld_coefficient_mJ_per_K2_per_mol_of_atoms": 2.1, "density_g_per_cm3": 7.41, "volume_Å3_per_atom": 14.71, "magnetic_order": "antiferromagnetic", "kind_of_order_is_decided_in_this_method": true, "net_moment_μB_per_formula_unit": 0.0, "dimensions_of_bonding": 3, "is_polar": false, "nearest_neighbours_Å": {"Ti–Co": 2.54, "Co–In": 2.75}, "neighbours": {"Ti": "6 Co (4 at 2.54 and 2 at 2.56 Å), 3 Ti (2 at 2.99 and 1 at 3.17 Å) and 4 In at 3.03 Å", "Co": "6 Ti (4 at 2.54 and 2 at 2.56 Å), 3 Co (1 at 2.59 and 2 at 2.99 Å) and 2 In at 2.75 Å", "In": "4 Co at 2.75 Å, 2 In at 2.99 Å and 8 Ti at 3.03 Å"}, "lowest_mixture_of_other_formulas": [{"formula": "Ti3Co4In", "space_group": "R-3m", "share_of_atoms": 0.457, "formation_energy_eV_per_atom": -0.358, "structure_is_by_analogy": true}, {"formula": "TiCo", "space_group": "Pm-3m", "share_of_atoms": 0.343, "formation_energy_eV_per_atom": -0.408, "structure_is_from": "the Materials Project"}, {"formula": "Ti2In5", "space_group": "P4/mbm", "share_of_atoms": 0.2, "formation_energy_eV_per_atom": -0.251, "structure_is_from": "the Materials Project"}], "energy_above_that_mixture_meV_per_atom": 95}, "notes_on_the_results": {"notes": ["The relaxed crystal is itself among the listed phases, one built by analogy with a form of Ti₂Ni₂In."]}, "run_times": {"relaxation_and_ground_state": ["The learned potential PET-OMat, first guess at the structure, which DFT may not use (10 atoms): 7 s on 4 vCPUs (Intel Xeon).", "r²SCAN single point, 9 runs: from 5 s (10 atoms, 216 k-points, light settings) to 23 s (10 atoms, 600 k-points, spin-polarised) on 4 vCPUs (AMD EPYC), summing to 2.4 min.", "r²SCAN single point, 6 runs (spin-polarised): from 8 s (20 atoms, 108 k-points, light settings) to 32 s (10 atoms, 550 k-points) on 16 vCPUs, summing to 86 s.", "r²SCAN relaxation, 4 runs (spin-polarised): from 9 s (10 atoms, 252 k-points, 5 steps) to 20 s (20 atoms, 128 k-points, 6 steps) on 16 vCPUs, summing to 56 s.", "r²SCAN single point with band energies (10 atoms, 550 k-points, bands at 262 k-points, spin-polarised): 28 s on 16 vCPUs (Intel Xeon).", "Together these used 56 vCPU-minutes."]}}